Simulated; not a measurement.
{"series": "β-Hydride elimination from NMe2 in MMe2(NMe2), in the gas", "what_changes": "the central atom, M", "about": "These values are gathered from the members' own records, and the series may have further members that aren't given here. A pair of members is compared in the methods that have both. The methods disagree on it if two put it in opposite orders, each by more than any stated margin, and it's otherwise too close to tell if one is within that margin. Signs are counted likewise. A percentage is null where the mean size is within the margin. Agreement between methods doesn't show that they're right.", "quantities": [{"quantity": "the reaction's enthalpy at 298 K, in kJ/mol", "methods_and_checks": ["Single points, in Gaussian bases, on PBE0-D3(BJ) structures, with shared vibrational and spin–orbit terms. CCSD(T) is in a triple-zeta basis, with MP2's correction to quadruple zeta. A member may never have been made. The check that follows covers only the members that are marked as within it. On 16 measured enthalpies of reductive elimination (of H2, CH4, SiH4 or a halogen, mostly from groups 13 and 14), ωB97M-V is off by a mean of 11 kJ/mol (3.7%), and passes the marks that were set beforehand."], "members": [{"member": "BMe2(NMe2)", "ωB97M-V": 228.0, "PBE0-D3(BJ)": 238.7, "r²SCAN-D4": 229.6, "ωB97M(2)": 230.2, "CCSD(T)": 226.4}, {"member": "AlMe2(NMe2)", "ωB97M-V": 188.7, "PBE0-D3(BJ)": 197.1, "r²SCAN-D4": 194.1, "ωB97M(2)": 188.4, "CCSD(T)": 186.7}, {"member": "GaMe2(NMe2)", "ωB97M-V": 142.1, "PBE0-D3(BJ)": 152.7, "r²SCAN-D4": 148.7, "ωB97M(2)": 147.1, "CCSD(T)": 146.2}, {"member": "InMe2(NMe2)", "ωB97M-V": 109.7, "PBE0-D3(BJ)": 120.6, "r²SCAN-D4": 117.6, "ωB97M(2)": 115.7, "CCSD(T)": 113.8}], "agreement": {"margin": 4.0, "all methods": {"on_each_member's_sign": {"agree": 4, "disagree": 0}, "on_each_pair's_order": {"agree": 6, "disagree": 0}}, "PBE0-D3(BJ) against ωB97M-V": {"on_each_member's_sign": {"agree": 4, "disagree": 0}, "on_each_pair's_order": {"agree": 6, "disagree": 0}, "mean_difference": 10.1, "mean_absolute_difference_as_percent_of_the_mean_size": 6.1, "mean_absolute_difference_in_changes_between_members_as_percent_of_their_mean_size": 1.9}, "r²SCAN-D4 against ωB97M-V": {"on_each_member's_sign": {"agree": 4, "disagree": 0}, "on_each_pair's_order": {"agree": 6, "disagree": 0}, "mean_difference": 5.37, "mean_absolute_difference_as_percent_of_the_mean_size": 3.2, "mean_absolute_difference_in_changes_between_members_as_percent_of_their_mean_size": 5.0}, "ωB97M(2) against ωB97M-V": {"on_each_member's_sign": {"agree": 4, "disagree": 0}, "on_each_pair's_order": {"agree": 6, "disagree": 0}, "mean_difference": 3.23, "mean_absolute_difference_as_percent_of_the_mean_size": 2.0, "mean_absolute_difference_in_changes_between_members_as_percent_of_their_mean_size": 5.4}, "CCSD(T) against ωB97M-V": {"on_each_member's_sign": {"agree": 4, "disagree": 0}, "on_each_pair's_order": {"agree": 6, "disagree": 0}, "mean_difference": 1.15, "mean_absolute_difference_as_percent_of_the_mean_size": 1.8, "mean_absolute_difference_in_changes_between_members_as_percent_of_their_mean_size": 6.0}}}, {"quantity": "the saddle point's enthalpy over the separate reactants at 298 K, in kJ/mol", "methods_and_checks": ["Single points, in Gaussian bases, on PBE0-D3(BJ) structures, with shared vibrational and spin–orbit terms. CCSD(T) is in a triple-zeta basis, with MP2's correction to quadruple zeta. A member may never have been made. The check that follows covers only the members that are marked as within it. A check on 9 measured activation energies (of β-hydride elimination from alkyls of B, Al and Ga, and of the decay of SiH4, Si2H6 and GeH4) missed its marks, as only 5 gave a saddle in PBE0. With ωB97M-V added for such saddles, 9 of the same cases give one, and ωB97M-V is off by a mean of 10 kJ/mol (6.3%), and most on Si2H6, whose saddle lies under its products. Its changes between like molecules are 83% off, and too few are clear for a verdict."], "members": [{"member": "BMe2(NMe2)", "ωB97M-V": 246.6, "PBE0-D3(BJ)": 247.2, "r²SCAN-D4": 238.4, "ωB97M(2)": 248.7, "CCSD(T)": 246.7}, {"member": "AlMe2(NMe2)", "note": "In enthalpy the saddle lies below the separate products, so parting those takes more than this barrier.", "ωB97M-V": 163.6, "PBE0-D3(BJ)": 158.0, "r²SCAN-D4": 146.6, "ωB97M(2)": 166.8, "CCSD(T)": 165.2}, {"member": "GaMe2(NMe2)", "ωB97M-V": 165.6, "PBE0-D3(BJ)": 161.5, "r²SCAN-D4": 149.3, "ωB97M(2)": 167.9, "CCSD(T)": 165.6}, {"member": "InMe2(NMe2)", "ωB97M-V": 142.3, "PBE0-D3(BJ)": 139.7, "r²SCAN-D4": 126.7, "ωB97M(2)": 144.9, "CCSD(T)": 142.8}], "agreement": {"margin": 4.0, "all methods": {"on_each_member's_sign": {"agree": 4, "disagree": 0}, "on_each_pair's_order": {"agree": 5, "disagree": 0, "too_close_to_tell": 1}}, "PBE0-D3(BJ) against ωB97M-V": {"on_each_member's_sign": {"agree": 4, "disagree": 0}, "on_each_pair's_order": {"agree": 5, "disagree": 0, "too_close_to_tell": 1}, "mean_difference": -2.93, "mean_absolute_difference_as_percent_of_the_mean_size": 1.8, "mean_absolute_difference_in_changes_between_members_as_percent_of_their_mean_size": 6.4}, "r²SCAN-D4 against ωB97M-V": {"on_each_member's_sign": {"agree": 4, "disagree": 0}, "on_each_pair's_order": {"agree": 5, "disagree": 0, "too_close_to_tell": 1}, "mean_difference": -14.3, "mean_absolute_difference_as_percent_of_the_mean_size": 8.0, "mean_absolute_difference_in_changes_between_members_as_percent_of_their_mean_size": 8.6}, "ωB97M(2) against ωB97M-V": {"on_each_member's_sign": {"agree": 4, "disagree": 0}, "on_each_pair's_order": {"agree": 5, "disagree": 0, "too_close_to_tell": 1}, "mean_difference": 2.55, "mean_absolute_difference_as_percent_of_the_mean_size": 1.4, "mean_absolute_difference_in_changes_between_members_as_percent_of_their_mean_size": 1.1}, "CCSD(T) against ωB97M-V": {"on_each_member's_sign": {"agree": 4, "disagree": 0}, "on_each_pair's_order": {"agree": 5, "disagree": 0, "too_close_to_tell": 1}, "mean_difference": 0.55, "mean_absolute_difference_as_percent_of_the_mean_size": 0.3, "mean_absolute_difference_in_changes_between_members_as_percent_of_their_mean_size": 1.7}}}]}